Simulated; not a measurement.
{"formula": "MnF2", "space_group": "P4_2/mnm", "property": "the elastic constants, and the bulk, shear and Young's moduli", "method": {"name": "small strains, starting from the crystal as relaxed in optB88-vdW", "program": "VASP 6.6.1", "run_in": "optB88-vdW", "as_run": ["VASP strained the relaxed crystal, in optB88-vdW."], "in_general": "The cell is strained slightly along each independent direction, its atoms are relaxed, and the elastic constants are read from the stresses, in the ground state's own method and magnetic order. The moduli are Hill's means for a dense polycrystal at 0 K. They say how a perfect crystal gives at first, and nothing of when it yields or breaks. Our DFT code, VASP or ABINIT gives the forces and stresses, and our own scripts fit the constants to them. Outside our DFT code they also relax the atoms, and they correct VASP's stress for its cutoff."}, "notes": ["VASP strained the relaxed crystal, in optB88-vdW."], "caution": "Some of these results are doubtful; see the notes after them.", "structure": {"cell": {"a": 4.887, "c": 3.312}, "sites": [["Mn", "2a", 0, 0, 0], ["F", "4f", 0.3032, 0.3032, 0]], "relaxed_in": "optB88-vdW", "starting_structure": "a measured one from the Crystallography Open Database"}, "values": {"bulk_modulus_in_GPa": 91, "shear_modulus_in_GPa": 27, "Young's_modulus_in_GPa": 73}, "notes_on_the_results": {"notes": ["Elastic constants in GPa (atoms relaxed under strains of about 1%, x along a and y in the plane of a and b): C₁₁ = 103, C₁₂ = 85.0, C₁₃ = 74.9, C₃₃ = 157, C₄₄ = 25.9, C₆₆ = 66.7.", "A polycrystal, by Hill's mean: bulk modulus 91.3 GPa, shear modulus 26.7 GPa, Young's modulus 73.0 GPa, Poisson's ratio 0.37. The crystal is so anisotropic that the mean is only a rough guide, since Reuss's and Voigt's bounds put the shear modulus between 21.2 and 32.2 GPa."]}, "run_times": {"this_calculation": ["The learned potential PET-OMat, finite-difference Hessian to precondition DFT's relaxation, 5 runs (6 atoms): 8 to 9 s each on 4 vCPUs (AMD EPYC), summing to 42 s.", "VASP, optB88-vdW relaxation in a fixed cell for the elastic constants, 5 runs (6 atoms, 216 k-points, spin-polarised): from 69 s (2 steps) to 4.2 min (3 steps) on 16 vCPUs (AMD EPYC), summing to 14 min.", "Together these used 3.8 vCPU-hours."]}}